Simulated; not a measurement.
{"material": "amorphous SiO₂/largely crystalline HfO₂ with an oxide layer of 50% La and 50% Sr", "family": "dipole layers between amorphous silica and largely crystalline hafnia", "design": {"dopant": "La", "codopant": "Sr", "share": 50}, "added_cations_1e14_per_cm2": {"La": 3.63, "Sr": 3.63}, "method": "Learned potentials made this structure. NEP89 quenched the two films, and PET-MAD relaxed them, and then, with every mass set to 25 u, melted the middle of the stack at 5000 K, held it at 3200 K for 4.5 ps, cooled it to 1400 K in 9 ps and then to 100 K, and relaxed it. r²SCAN at 500 eV (PAW, Γ point, dipole correction) then relaxed it for up to 12 steps, towards 0.12 eV/Å. Atoms tagged 0 stayed where the potentials put them, and those tagged 2 moved as one body. The undoped stacks' and crystalline oxides' values were calculated beforehand in the DFT code, with the same PAW files. A threshold shift is the vacuum step of a blank, which is the same stack with a layer of HfO₂, less this stack's.", "check_against_measurements": "This method missed its check: for six elements, differences between mean shifts were 0.32 V off, where 0.25 was allowed and predicting no change gives 0.44. That supports a large change's direction, and not its size. The other quantities are unchecked. Measured with Sr alone, in other stacks: the most negative of five caps of unknown dose (Kirsch et al., Applied Physics Letters, 2008), whose shifts were 0.25 to 0.6 V in size (Sivasubramani et al., VLSI Symposium 2007).", "limits": "There is no silicon channel, gate metal or fixed charge, and the layer was put at the interface by hand. The potentials have no explicit long-range electrostatics. PET-MAD's energies favour large dipoles more than r²SCAN's do, so it probably exaggerates differences between layers. The slab's free faces can set its gap. The melt's height is fixed by an assumed volume for each oxide, which the added thickness mostly repeats.", "note": "This is one small glass. Its step scatters from glass to glass by 0.6 to 1.2 V, depending on the layer, so only the mean of many is a prediction. A state's shares are as the DFT code divides it among the atoms, and another division would give other shares.", "zero_of_the_shifts": "The blank only adds HfO₂ to HfO₂, which should shift nothing, yet its vacuum step lies 0.26 ± 0.05 V from that of the stack with no layer, for an unknown cause. So the zero of these shifts is unsure by about that much, and those from the blank were mostly more negative than the measured ones.", "threshold_shift_of_all_cells_V": {"mean": -0.976, "standard_error": 0.083, "cells": 127, "mean_from_the_stack_with_no_layer": -0.716}, "r2SCAN": {"vacuum_step_hafnia_less_silica_eV": -0.314, "slab_gap_eV": 4.028, "highest_filled_state_shares": {"Si": 0.0, "O": 0.94, "Hf": 0.03, "La": 0.03, "Sr": 0.0}, "lowest_empty_state_shares": {"Si": 0.04, "O": 0.12, "Hf": 0.0, "La": 0.84, "Sr": 0.0}, "threshold_shift_V": -0.307, "largest_force_left_eV_per_angstrom": 0.11, "dopants": {"La": {"effective_coordination_number": 4.98, "oxygen_bond_angstrom": 2.429, "share_of_its_oxygens_on_Si": 0.63, "share_of_its_oxygens_on_Hf": 0.37}, "Sr": {"effective_coordination_number": 5.89, "oxygen_bond_angstrom": 2.6, "share_of_its_oxygens_on_Si": 0.48, "share_of_its_oxygens_on_Hf": 0.52}}, "Si_O_Si_bridges": 43, "oxygens_on_one_Si": 11, "O_O_bonds": 0}, "structure_from_the_learned_potentials": {"cell_angstrom": [10.5, 10.5, 30.0], "elements": "Si O O Si Si O O O O Si O O O Si O Si O Si O O O O Si O Si Si Si Si O O Si O O O Si Si Si Si O O O O Si O O O Si O O O O O O O O Si O O O O O O O O O Si O Si O Si O Si O O O Hf O O Hf O Hf Hf Hf O O Hf Hf O Hf O O O Hf O Hf O O O O O Hf Hf O O Hf O Hf O O O O O O Hf Hf O O Hf O O O O O Hf O Hf O O O Hf O Hf O O O Hf Hf O O Hf O O O O La O O O O Sr O La Sr La O O La O Sr O Sr O", "tags": "011110101110101011011100011100110011010010000101001111111101111000100001212211212121211222211211112122212211112111122122121122222212211212112121111111111111111111", "positions_angstrom": [[6.169, 8.598, 8.801], [10.331, 9.852, 12.346], [9.771, 3.033, 10.343], [9.143, 9.82, 11.23], [7.343, 6.076, 12.325], [3.147, 6.063, 7.042], [2.473, 5.07, 11.075], [7.966, 6.501, 6.298], [5.582, 8.398, 10.32], [8.641, 10.111, 15.705], [8.287, 4.533, 11.88], [3.481, 0.656, 8.461], [3.371, 4.687, 13.539], [1.668, 5.991, 7.732], [5.023, 9.68, 12.655], [1.436, 3.488, 6.433], [2.541, 2.447, 11.906], [1.686, 4.188, 13.967], [7.749, 8.847, 8.992], [9.112, 6.713, 16.061], [5.324, 1.147, 10.464], [0.074, 7.906, 14.126], [9.06, 3.06, 6.778], [9.16, 4.525, 7.423], [2.323, 1.757, 8.649], [9.876, 4.263, 11.52], [4.81, 4.113, 12.989], [1.411, 6.233, 10.717], [2.502, 4.258, 5.42], [5.231, 5.897, 5.642], [8.524, 7.596, 9.758], [7.671, 6.681, 10.778], [0.892, 1.212, 9.171], [1.892, 6.64, 9.212], [6.125, 8.874, 11.817], [8.844, 1.892, 14.931], [6.396, 6.218, 6.786], [0.849, 8.66, 12.872], [6.425, 4.864, 7.723], [9.197, 1.808, 7.812], [8.402, 2.184, 13.446], [5.918, 7.503, 7.641], [6.14, 3.351, 7.146], [2.119, 2.193, 7.097], [5.834, 2.175, 8.215], [2.963, 3.028, 9.421], [3.899, 4.96, 6.069], [1.458, 7.465, 11.827], [10.445, 3.09, 5.838], [4.702, 3.563, 6.397], [2.168, 9.34, 13.444], [1.368, 5.301, 15.056], [10.436, 5.579, 10.727], [0.451, 4.103, 12.774], [4.688, 3.85, 11.348], [3.106, 3.563, 10.932], [6.095, 5.118, 13.008], [9.063, 0.629, 10.248], [7.493, 2.953, 6.263], [5.262, 2.679, 13.602], [6.288, 7.465, 12.637], [9.642, 8.443, 10.542], [1.873, 2.685, 14.58], [9.209, 6.753, 8.629], [0.376, 6.528, 6.811], [5.028, 0.92, 8.88], [7.586, 9.727, 11.77], [9.854, 1.72, 9.294], [5.696, 10.062, 8.38], [9.309, 6.097, 7.181], [1.32, 4.409, 7.792], [9.08, 7.403, 14.622], [7.384, 10.051, 22.763], [7.349, 8.464, 19.005], [2.13, 2.316, 24.528], [5.634, 3.687, 23.053], [1.914, 10.187, 17.343], [9.101, 9.595, 17.123], [3.886, 6.271, 24.156], [2.113, 8.632, 20.948], [2.134, 3.686, 23.055], [3.89, 9.747, 16.833], [9.133, 8.937, 23.056], [5.619, 0.937, 20.791], [5.636, 5.125, 24.579], [5.789, 9.972, 19.328], [0.357, 7.084, 20.45], [7.382, 7.525, 22.571], [0.386, 6.272, 24.156], [0.381, 7.524, 22.571], [9.133, 7.567, 24.529], [5.55, 8.683, 20.905], [1.894, 9.862, 19.35], [5.635, 10.376, 24.578], [2.253, 4.754, 19.262], [3.815, 6.017, 18.794], [7.2, 5.911, 18.678], [9.151, 3.006, 20.744], [2.131, 7.566, 24.531], [2.266, 0.966, 20.497], [2.133, 8.936, 23.057], [7.385, 6.272, 24.155], [3.878, 7.524, 22.572], [0.031, 0.554, 19.395], [0.384, 1.023, 24.153], [0.384, 10.05, 22.765], [0.517, 2.231, 20.399], [6.91, 3.094, 18.668], [3.756, 8.861, 18.938], [9.172, 6.046, 20.489], [0.38, 2.274, 22.569], [5.582, 6.151, 20.625], [0.88, 3.156, 18.611], [7.248, 2.222, 20.43], [7.421, 7.045, 20.447], [9.134, 10.375, 24.579], [3.877, 2.274, 22.57], [5.562, 4.753, 18.957], [0.385, 4.801, 22.766], [2.134, 10.374, 24.58], [2.144, 3.473, 20.908], [5.631, 2.317, 24.524], [2.165, 6.114, 20.776], [3.893, 7.335, 20.437], [2.136, 5.124, 24.581], [3.884, 1.023, 24.154], [9.131, 2.317, 24.525], [3.884, 4.8, 22.766], [5.631, 7.567, 24.527], [9.134, 3.688, 23.053], [7.662, 0.52, 19.398], [7.384, 1.024, 24.152], [3.883, 10.05, 22.766], [0.747, 5.893, 18.603], [5.544, 4.511, 16.916], [5.633, 8.938, 23.055], [3.988, 2.069, 20.351], [7.379, 2.276, 22.569], [5.602, 3.496, 20.858], [9.094, 9.611, 19.122], [9.135, 5.126, 24.579], [9.157, 8.636, 20.924], [7.385, 4.803, 22.763], [3.728, 8.097, 15.832], [3.417, 0.895, 13.313], [5.842, 9.68, 17.258], [7.609, 0.928, 15.653], [3.823, 0.894, 15.683], [4.382, 0.883, 18.592], [1.199, 7.197, 16.503], [8.453, 6.516, 13.449], [5.566, 2.331, 16.685], [3.845, 7.468, 13.529], [6.915, 2.238, 11.713], [3.832, 3.417, 18.822], [0.392, 8.478, 18.947], [1.143, 1.81, 16.527], [8.183, 8.823, 14.817], [9.17, 4.645, 17.952], [9.887, 0.538, 15.072], [6.659, 7.362, 16.802], [9.446, 2.922, 15.999]]}, "structure_after_r2SCAN": {"cell_angstrom": [10.5, 10.5, 30.0], "elements": "Si O O Si Si O O O O Si O O O Si O Si O Si O O O O Si O Si Si Si Si O O Si O O O Si Si Si Si O O O O Si O O O Si O O O O O O O O Si O O O O O O O O O Si O Si O Si O Si O O O Hf O O Hf O Hf Hf Hf O O Hf Hf O Hf O O O Hf O Hf O O O O O Hf Hf O O Hf O Hf O O O O O O Hf Hf O O Hf O O O O O Hf O Hf O O O Hf O Hf O O O Hf Hf O O Hf O O O O La O O O O Sr O La Sr La O O La O Sr O Sr O", "tags": "011110101110101011011100011100110011010010000101001111111101111000100001212211212121211222211211112122212211112111122122121122222212211212112121111111111111111111", "positions_angstrom": [[6.169, 8.598, 8.801], [10.437, 9.839, 12.232], [9.733, 3.026, 10.273], [9.181, 9.791, 11.203], [7.383, 5.979, 12.235], [3.147, 6.063, 7.042], [2.546, 5.084, 11.057], [7.966, 6.501, 6.298], [5.603, 8.358, 10.313], [8.697, 9.912, 15.394], [8.284, 4.46, 11.766], [3.481, 0.656, 8.461], [3.44, 4.51, 13.458], [1.668, 5.991, 7.732], [5.076, 9.549, 12.632], [1.436, 3.488, 6.433], [2.546, 2.429, 11.765], [1.74, 4.001, 13.838], [7.749, 8.847, 8.992], [9.176, 6.5, 15.871], [5.26, 1.104, 10.468], [0.132, 7.832, 14.013], [9.06, 3.06, 6.778], [9.16, 4.525, 7.423], [2.323, 1.757, 8.649], [9.888, 4.201, 11.481], [4.889, 3.995, 12.924], [1.428, 6.197, 10.7], [2.502, 4.258, 5.42], [5.231, 5.897, 5.642], [8.502, 7.577, 9.746], [7.643, 6.594, 10.68], [0.892, 1.212, 9.171], [1.892, 6.64, 9.212], [6.199, 8.787, 11.811], [8.954, 1.673, 14.586], [6.396, 6.218, 6.786], [0.905, 8.631, 12.805], [6.425, 4.864, 7.723], [9.197, 1.808, 7.812], [8.515, 2.012, 13.107], [5.918, 7.503, 7.641], [6.14, 3.351, 7.146], [2.119, 2.193, 7.097], [5.834, 2.175, 8.215], [2.999, 3.065, 9.337], [3.899, 4.96, 6.069], [1.497, 7.448, 11.756], [10.445, 3.09, 5.838], [4.702, 3.563, 6.397], [2.237, 9.266, 13.384], [1.399, 5.161, 14.847], [10.469, 5.521, 10.716], [0.465, 3.929, 12.676], [4.747, 3.809, 11.265], [3.157, 3.569, 10.862], [6.143, 5.035, 12.956], [9.071, 0.598, 10.215], [7.493, 2.953, 6.263], [5.371, 2.548, 13.471], [6.369, 7.366, 12.595], [9.631, 8.387, 10.539], [1.962, 2.504, 14.432], [9.209, 6.753, 8.629], [0.376, 6.528, 6.811], [5.028, 0.92, 8.88], [7.631, 9.666, 11.745], [9.854, 1.72, 9.294], [5.696, 10.062, 8.38], [9.309, 6.097, 7.181], [1.32, 4.409, 7.792], [9.161, 7.242, 14.471], [7.564, 9.518, 22.332], [7.54, 8.021, 18.535], [2.311, 1.782, 24.097], [5.815, 3.154, 22.622], [2.07, 9.681, 16.962], [9.373, 9.479, 16.75], [4.066, 5.738, 23.725], [2.287, 8.123, 20.521], [2.314, 3.152, 22.624], [4.074, 9.401, 16.457], [9.314, 8.404, 22.624], [5.798, 0.474, 20.356], [5.817, 4.592, 24.148], [5.989, 9.518, 18.919], [0.533, 6.592, 20.024], [7.563, 6.992, 22.14], [0.566, 5.739, 23.725], [0.562, 6.991, 22.14], [9.314, 7.034, 24.098], [5.761, 8.186, 20.464], [2.083, 9.396, 18.978], [5.816, 9.842, 24.147], [2.435, 4.287, 18.828], [3.999, 5.564, 18.385], [7.337, 5.48, 18.268], [9.328, 2.527, 20.351], [2.312, 7.032, 24.1], [2.446, 0.493, 20.11], [2.314, 8.403, 22.626], [7.566, 5.739, 23.724], [4.059, 6.991, 22.141], [0.222, 0.075, 19.04], [0.565, 0.49, 23.722], [0.564, 9.517, 22.334], [0.691, 1.761, 19.989], [7.043, 2.643, 18.231], [3.942, 8.383, 18.525], [9.34, 5.573, 20.022], [0.561, 1.741, 22.138], [5.759, 5.67, 20.235], [1.051, 2.69, 18.196], [7.432, 1.77, 19.99], [7.595, 6.605, 20.006], [9.314, 9.842, 24.148], [4.058, 1.741, 22.139], [5.742, 4.317, 18.594], [0.566, 4.268, 22.335], [2.315, 9.841, 24.148], [2.34, 2.986, 20.467], [5.812, 1.784, 24.093], [2.348, 5.61, 20.358], [4.07, 6.854, 20.015], [2.317, 4.591, 24.149], [4.065, 0.49, 23.723], [9.312, 1.784, 24.094], [4.065, 4.267, 22.334], [5.812, 7.033, 24.096], [9.315, 3.155, 22.622], [7.87, 0.056, 19.041], [7.565, 0.49, 23.721], [4.064, 9.517, 22.334], [0.945, 5.454, 18.2], [5.695, 4.243, 16.507], [5.814, 8.405, 22.624], [4.157, 1.591, 19.918], [7.56, 1.743, 22.137], [5.768, 3.017, 20.437], [9.269, 9.144, 18.714], [9.316, 4.592, 24.148], [9.324, 8.127, 20.5], [7.566, 4.27, 22.332], [3.946, 7.69, 15.53], [3.506, 0.771, 13.042], [6.026, 9.298, 16.841], [7.694, 0.743, 15.314], [3.883, 0.593, 15.372], [4.49, 0.382, 18.204], [1.375, 7.012, 16.285], [8.585, 6.37, 13.265], [5.627, 2.064, 16.259], [3.849, 7.266, 13.246], [6.99, 2.232, 11.497], [4.028, 2.949, 18.36], [0.563, 8.019, 18.537], [1.206, 1.304, 16.227], [8.191, 8.605, 14.585], [9.347, 4.357, 17.476], [9.928, 0.294, 14.657], [6.526, 6.818, 16.355], [9.596, 2.666, 15.644]]}, "run_times": ["melt and quench of 2 cells with the learned potential PET-MAD, 64 runs (162 atoms): 2,197 to 5,242 s each on 4 vCPUs (AMD EPYC, Intel Xeon).", "r²SCAN relaxation, 128 runs (162 atoms): 117 to 1,333 s each on 16 vCPUs (AMD EPYC, Intel Xeon).", "HSE06 single point, 4 runs (162 atoms): 443 to 691 s each on 16 vCPUs (AMD EPYC)."]}